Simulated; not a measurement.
{"formula": "ScHfRhPd", "space_group": "F-43m", "property": "Bader charges", "method": {"name": "r²SCAN, with Bader's analysis of the density", "program": "our DFT code", "known_error": "In our tests on over 100 crystals, our DFT code's and VASP's mean charges of an element differed by 0.01 e in the median, and by about 0.3 e at most, in perchlorates, where our DFT code's match a calculation with all the electrons."}, "notes": ["A Bader charge is not an oxidation state: in a salt it's usually smaller, and in an alloy it also counts how the atoms share the space.", "Our own script averages the atoms' charges, and gives any maximum of the density on a bond between two like atoms of a non-metal or metalloid to those atoms.", "Electrons between the atoms, as in an electride, count as an atom's unless the density has a maximum there.", "The values leave out spin–orbit coupling."], "structure": {"cell": {"a": 6.537}, "sites": [["Sc", "4a", 0, 0, 0], ["Hf", "4b", 0.5, 0.5, 0.5], ["Rh", "4c", 0.25, 0.25, 0.25], ["Pd", "4d", 0.75, 0.75, 0.75]], "relaxed_in": "r²SCAN", "starting_structure": "a calculated one from the Alexandria database"}, "values": {"mean_charges_e": {"Sc": 1.6, "Hf": 1.61, "Rh": -1.75, "Pd": -1.45}, "mean_basin_volumes_Å3": {"Sc": 10.3, "Hf": 14.1, "Rh": 23.6, "Pd": 21.9}}, "ground_state": {"method": "r²SCAN", "program": "our DFT code", "energy_above_hull_meV_per_atom": 70, "magnetic_order": "none"}, "run_times": {"this_property": ["Our DFT code, r²SCAN single point with Bader charges (4 atoms, 15×15×15 k-mesh): 21 s on 4 vCPUs (AMD EPYC)."]}}